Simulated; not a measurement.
{"formula": "NiInGaO4", "space_group": "Imma", "property": "dielectric response", "method": {"name": "r²SCAN+U (U = 2.4 eV on Ni) finite displacements for the vibrations and the Born charges, by forces and Berry phases, and HSE06 perturbation theory for the electronic permittivity, at 0 K, in its magnetic order", "program": "dft", "known_error": "In our tests of this method on magnetic insulators in which HSE06 gave a value, most of them with a U, the electronic permittivity was typically 5% from the measured one (12 crystals, whose mean errors reached 10%), and the static one typically 7% (15, many measured at room temperature, whose mean errors reached 21%)."}, "notes": ["The indices and the reflectance, at normal incidence, hold well below the gap and above the vibrations, and the polarisability is by Clausius and Mossotti's relation. A single permittivity is a mean over directions, and the single index and the reflectance follow from the mean electronic permittivity. The principal indices are listed lowest first, and the birefringence is their spread.", "Tensors have x along a and y in the plane of a and b, and a Born tensor is that of the atom at its site's listed position, with a row for each direction of the field. An element's sites are numbered in the structure's order.", "The listed frequencies are harmonic, at Γ and transverse, with each degenerate set given once. Stability away from Γ wasn't calculated.", "The remaining notes are on the crystal's structure and ground state.", "In our tests on oxides of divalent Mn or Ni, the gap in r²SCAN with a U was mostly too narrow, by up to 1.8 eV.", "r²SCAN+U can choose the wrong magnetic order, or give one to a crystal that really has none."], "caution": "Some of these results are doubtful; see the notes after them.", "structure": {"cell": {"a": 5.998, "b": 6.157, "c": 8.508}, "sites": [["Ni", "4c", 0.25, 0.25, 0.25], ["In", "4a", 0, 0, 0], ["Ga", "4e", 0, 0.25, 0.6275], ["O", "8h", 0, 0.0074, 0.2524], ["O", "8i", 0.2499, 0.25, 0.4945]], "relaxed_in": "r²SCAN+U (U = 2.4 eV on Ni)", "starting_structure": "a calculated one from the Alexandria database"}, "values": {"static_permittivity": 9.54, "electronic_permittivity": 4.02, "ionic_permittivity": 5.52, "refractive_index": 2.0, "principal_refractive_indices": [1.99, 2.001, 2.023], "birefringence": 0.034, "reflectance_below_the_gap": 0.112, "electronic_polarisability_Å3_per_formula_unit": 9.41, "static_permittivity_tensor": [[9.78, 0, 0], [0, 9.63, 0], [0, 0, 9.2]], "electronic_permittivity_tensor": [[3.96, 0, 0], [0, 4.09, 0], [0, 0, 4.0]], "born_charges_e": [{"site": "Ni", "mean": 2.03, "tensor": [[2.02, 0, 0.03], [0, 2.1, 0], [0.04, 0, 1.96]]}, {"site": "In", "mean": 3.22, "tensor": [[3.1, 0, 0], [0, 3.31, 0.09], [0, 0.08, 3.26]]}, {"site": "Ga", "mean": 3.09, "tensor": [[3.09, 0, 0], [0, 3.09, 0], [0, 0, 3.08]]}, {"site": "O1", "mean": -2.05, "tensor": [[-1.74, 0, 0], [0, -2.39, 0.39], [0, 0.37, -2.02]]}, {"site": "O2", "mean": -2.12, "tensor": [[-2.36, 0, 0.4], [0, -1.86, 0], [0.42, 0, -2.12]]}], "infrared_active_frequencies_cm-1": [105, 135, 154, 170, 190, 199, 290, 297, 300, 319, 347, 380, 393, 395, 437, 472, 560, 562, 570, 672], "permittivity_that_each_adds": [0.03, 0.09, 0.0, 0.05, 0.17, 0.1, 0.17, 0.04, 0.25, 0.0, 0.96, 1.15, 0.05, 1.33, 0.11, 0.05, 0.21, 0.34, 0.42, 0.0], "other_optical_frequencies_cm-1": [106, 180, 197, 201, 208, 287, 325, 341, 352, 372, 380, 455, 465, 471, 501, 558, 565, 591, 695], "highest_polar_longitudinal_frequency_cm-1": 691}, "ground_state": {"method": "r²SCAN+U", "program": "dft", "energy_above_hull_meV_per_atom": 43, "magnetic_order": "antiferromagnetic"}, "notes_on_the_results": {"notes": ["Those differ slightly, which adds to the error of any difference between the runs, and can by itself fail a check.", "Perturbation theory here doesn't take r²SCAN with spin, so the electronic permittivity is HSE06's, on the same structure. The field's k-mesh was a little too coarse. So HSE06's response is corrected by half of the change that PBEsol+U shows from that mesh to a converged one, since HSE06's electronic permittivity changed by about that share in our tests. Uncorrected, the mean electronic permittivity is 4.00.", "Of the 5.52 that the ions add to the mean permittivity, 1.33 comes from the vibration at 395 cm⁻¹ (kinetic energy 73% O, 14% Ga and 12% In), 1.15 from that at 380 cm⁻¹ (75% O and 13% Ni) and 0.96 from that at 347 cm⁻¹ (57% O, 30% Ni and 11% Ga). The lowest vibration that adds 0.1 or more is at 190 cm⁻¹ (52% Ni, 33% Ga and 15% O), and adds 0.17. The polar vibrations' mean frequency, weighted by what each adds and taken over inverse squares, is 339 cm⁻¹. That leaves out those under 135 cm⁻¹, which together add only 0.03.", "The lowest optical vibration's kinetic energy is 76% In and 16% Ni, and the highest one's 100% O.", "The structure's symmetry forbids piezoelectricity.", "For comparison, the crystal was relaxed again and calculated wholly in PBEsol, with a U of 6.2 eV on Ni. Its volume there is 0.1% larger. Its gap on the k-mesh is then 1.33 eV. That gives a mean electronic permittivity of 4.69 and a static one of 10.4, with the lowest vibration at 101 cm⁻¹. That relaxation, and any run in PBEsol with phonons or Berry phases, count in this record's times, but not in its values."]}, "run_times": {"this_property": ["r²SCAN+U finite-difference Γ-point phonons with their ground state (28 atoms, 72 k-points, spin-polarised): 7.9 min on 16 vCPUs (Intel Xeon).", "r²SCAN+U single point with Berry-phase polarisation, 16 runs (28 atoms, 100 k-points, spin-polarised): 20 s to 3.1 min each on 16 vCPUs (Intel Xeon), summing to 18 min.", "HSE06 single point (28 atoms, 18 k-points, spin-polarised): 2.1 min on 16 vCPUs (Intel Xeon).", "HSE06 DFPT permittivity and Born charges with their ground state (28 atoms, 18 k-points, spin-polarised): 25 min on 32 vCPUs (Intel Xeon).", "PBEsol+U single point (28 atoms, 36 k-points, spin-polarised): 41 s on 4 vCPUs (Intel Xeon).", "PBEsol+U single point, 2 runs (28 atoms, spin-polarised): 24 s (144 k-points) and 66 s (108 k-points) on 16 vCPUs (Intel Xeon).", "PBEsol+U single point with band energies, 4 runs (28 atoms, spin-polarised): from 15 s (144 k-points, bands at 4 k-points) to 39 s (144 k-points, bands at 72 k-points) on 16 vCPUs (Intel Xeon), summing to 1.8 min.", "PBEsol+U DFPT permittivity and Born charges with their ground state (28 atoms, 18 k-points, spin-polarised): 3.0 min on 16 vCPUs (Intel Xeon).", "PBEsol+U DFPT permittivity and Born charges with their ground state (28 atoms, 72 k-points, further k-points of its own for the field's response, spin-polarised): 2.0 min on 16 vCPUs (Intel Xeon).", "PBEsol+U relaxation (28 atoms, 36 k-points, spin-polarised, 5 steps): 15 s on 16 vCPUs (Intel Xeon).", "PBEsol+U DFPT Γ-point phonons, permittivity and Born charges with their ground state (28 atoms, 72 k-points, further k-points of its own for the field's response, spin-polarised): 11 min on 16 vCPUs (Intel Xeon).", "Together these used 26 vCPU-hours."]}}